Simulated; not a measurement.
{"formula": "MgAl2O4", "space_group": "Fd-3m", "property": "a dopant's or impurity's charge states, levels and formation energy", "of": {"defect": "Sc on Mg's site"}, "series": ["Guests on Mg's site in MgAl2O4 (Fd-3m)", "Sc on Mg's site in different crystals"], "results": {"r²SCAN": {"method": {"name": "r²SCAN supercell at one k-point, searched from several starting structures in PBEsol, corrected for its size, and set against HSE06's band edges, with the energies of the states that are stable or nearly so from a larger supercell of 182 atoms", "program": "VASP 6.6.1 for the supercells and the alignment of the band edges, and our DFT code for the host's permittivities, gap in HSE06 and competing phases, with our own scripts for the search, the relaxations and the size correction", "known_error": "As it's run here, 16 levels of single donors were 0.12 eV from measured ones on average, or 39% of their mean depth. It gave no value for 4 more, which may be the harder ones. The tests of the method as it's run here weren't blind: the calculation, and our rules for which values count, were refined after results on those cases had been seen, though nothing was fitted to them. With earlier builds and no larger supercell, a blind test missed our pass mark on 20 donors, whose depths were 0.15 eV from measured ones on average (75% of the mean depth). Formation energies were checked only for 8 interstitial 3d metals in Si, and were 0.43 eV (16%) from measured ones on average, and mostly too low.", "formation_energies": "They are VASP's, all lowered by 0.17 eV, which is our DFT code's difference from it on single points at a charge of +1, each with its own elements. That is because VASP's PAW files here are lighter."}, "values": {"host_band_gap_in_HSE06_eV": 7.18, "stable_charges": [1, 0], "further_charges_may_be_stable": true, "transition_levels": [{"charges": "+1/0", "above_valence_band_eV": null, "below_conduction_band_eV": null}], "formation_energy_with_fermi_level_at_valence_band_top_eV": {"+1": -4.18, "0": null}, "formation_energy_with_fermi_level_in_mid_gap_eV": -0.59, "growth_for_these_energies": {"favours_the_defect": "most", "chemical_potentials_from_elements_at_0_K_eV": {"Sc": -1.53, "Mg": -0.82}, "in_equilibrium_with": ["solid ScAl₃ from the Materials Project", "solid Al₂O₃ from the Materials Project", "solid Sc₃AlO₆ from Alexandria"]}, "unpaired_electrons": {"+1": 0, "0": 1}}, "bader_charges": {"method": "Bader's partition of r²SCAN's density in our DFT code, on VASP's structures and spins, in units of e. They are usually much smaller than formal charges.", "by_the_cell's_charge": {"+1": {"guest": 2.08, "atom_that_it_replaces": 1.75, "nearest_neighbours": [{"element": "O", "count": 4, "mean_charge": -1.61, "in_the_perfect_crystal": -1.73}]}}}, "second_code": {"method": "Our DFT code repeated the stable states in r²SCAN as single points on VASP's structures and spins, with its own PAW files and its own energies of the elements. It then searched each for a lower electronic state, with the spin free and the atoms held. The structures, the band edges, any change in a larger supercell and any hydrogen-like estimate are taken from the first calculation, so those aren't checked. For a localised carrier only the closed shell at its structure was repeated, since its energy is taken from that.", "formation_energy_from_the_elements_in_mid_gap": {"dft_eV": -1.3, "difference_as_percent": -15.6}, "search_by_charge": {"+1": "It found no state more than 0.05 eV lower."}}}, "HSE06": {"method": {"name": "HSE06 supercell at one k-point, with the atoms relaxed from where r²SCAN left them after a search in PBEsol, and corrected for its size, with r²SCAN's changes of energy in a larger supercell of 182 atoms", "program": "Our DFT code, after the semilocal runs in VASP 6.6.1, with our own scripts for the search, the relaxations and the size correction", "known_error": "As it's run here, 19 levels of single donors were 0.10 eV from measured ones on average, or 32% of their mean depth. It gave no value for 1 more, which may be the harder ones. The tests of the method as it's run here weren't blind: the calculation, and our rules for which values count, were refined after results on those cases had been seen, though nothing was fitted to them. With an earlier build of VASP, no larger supercell and the atoms held, a blind test missed our pass mark on 20 donors, whose depths were 0.13 eV from measured ones on average (59% of the mean depth)."}, "values": {"host_band_gap_eV": 7.18, "stable_charges": [1, 0], "further_charges_may_be_stable": true, "transition_levels": [{"charges": "+1/0", "above_valence_band_eV": 6.81, "below_conduction_band_eV": 0.37}], "capture_of_a_carrier": {"charge_before": 0, "captures": "hole", "zero_phonon_line_eV": 6.81, "relaxation_energy_eV": 1.26, "mean_phonon_energy_meV": 89, "huang_rhys_factor": 14.1, "classical_barrier_to_nonradiative_capture_eV": 6.14, "emission_peak_if_radiative_eV": 5.56, "emission_width_at_300_K_eV": 0.81}}, "second_code": {"method": "For a random sample, VASP repeated this study in HSE06 with its own PAW files, from the same structures of r²SCAN's, which it relaxed. It shares the host's gap, the step from the supercell's k-point to the valence-band top, the permittivity and r²SCAN's changes in a larger supercell. It tried only the spins that r²SCAN had, and made no search for a lower state.", "levels_above_valence_band": {"(+1/0)": {"dft_eV": 6.81, "VASP_eV": 6.82, "difference_as_percent_of_the_gap": 0.1}}, "formation_energy_from_the_elements_in_mid_gap": {"dft_eV": -1.45, "VASP_eV": -1.35, "difference_as_percent": 6.4}}}, "DD-RSH-CAM": {"method": {"name": "DD-RSH-CAM supercell at one k-point, with the atoms relaxed from where r²SCAN left them after a search in PBEsol, and corrected for its size, with r²SCAN's changes of energy in a larger supercell of 182 atoms", "program": "Our DFT code, after the semilocal runs in VASP 6.6.1, with our own scripts for the search, the relaxations and the size correction", "known_error": "As it's run here, 20 levels of single donors were 0.15 eV from measured ones on average, or 50% of their mean depth, and mostly too deep. The tests of the method as it's run here weren't blind: the calculation, and our rules for which values count, were refined after results on those cases had been seen, though nothing was fitted to them. With an earlier build of VASP, no larger supercell and the atoms held, a blind test missed our pass mark on 17 donors, whose depths were 0.19 eV from measured ones on average (79% of the mean depth)."}, "values": {"host_band_gap_eV": 9.23, "stable_charges": [1, 0], "further_charges_may_be_stable": true, "transition_levels": [{"charges": "+1/0", "above_valence_band_eV": 8.19, "below_conduction_band_eV": 1.04}], "capture_of_a_carrier": {"charge_before": 0, "captures": "hole", "zero_phonon_line_eV": 8.19, "relaxation_energy_eV": 1.38, "mean_phonon_energy_meV": 89, "huang_rhys_factor": 15.5, "classical_barrier_to_nonradiative_capture_eV": 8.43, "emission_peak_if_radiative_eV": 6.82, "emission_width_at_300_K_eV": 0.85}}, "second_code": {"method": "For a random sample, VASP repeated this study in DD-RSH-CAM with its own PAW files, from the same structures of r²SCAN's, which it relaxed. It shares the host's gap, the step from the supercell's k-point to the valence-band top, the permittivity and r²SCAN's changes in a larger supercell. It tried only the spins that r²SCAN had, and made no search for a lower state.", "levels_above_valence_band": {"(+1/0)": {"dft_eV": 8.19, "VASP_eV": 8.19, "difference_as_percent_of_the_gap": -0.1}}}}}, "formation_energy_from_the_elements_in_mid_gap": {"about": "The guest comes from its element at 0 K, and any atom that it replaces returns to its own, so no compound limits their chemical potentials. The Fermi level is in the middle of HSE06's gap, and each method has its own lowest charge there. The elements have r²SCAN's structures and magnetic orders in each method, but for weak moments and moves worth under 0.05 eV, and any change that r²SCAN found in a larger supercell is added in each. Unless it's noted otherwise, the r²SCAN and rev-vdW-DF2 values are VASP's, shifted by our DFT code's difference from it on single points in r²SCAN. The HSE06 value comes from the same code and supercells as its levels, with no dispersion forces. The rev-vdW-DF2 value comes from single points in VASP on r²SCAN's structures and spins, at each charge within 0.5 eV of the lowest in r²SCAN. HSE06's and rev-vdW-DF2's formation energies haven't been checked against measurements. HSE06's value rests on elemental Sc, and a hybrid is poorly suited to a metal with partly filled d bands.", "r²SCAN": {"program": "VASP, shifted towards our DFT code", "charge": 1, "energy_eV": -1.3}, "HSE06": {"program": "our DFT code", "charge": 1, "energy_eV": -1.45, "by_charge_with_fermi_level_at_valence_band_top_eV": {"+1": -5.04, "0": 1.78}}, "rev-vdW-DF2": {"program": "VASP, shifted towards our DFT code", "charge": 1, "energy_eV": -1.18}, "agreement": {"on_the_sign": "they agree", "spread_eV": 0.27, "spread_as_percent_of_the_mean_size": 21}}, "explaining_quantities": {"about": "These are for the first supercell, and the charges that came out stable, except those whose energy is only an estimate. Each functional relaxes from the last one's structure, and stops once it's predicted to gain under 8 meV more (16 in r²SCAN, after its first step), so distances may be a few hundredths of an Å off its own minimum, or still the last one's. One k-point can split bonds that should be equal, by as much as 6% for a soft centre in a narrow gap, and so a splitting of that size doesn't show a real distortion. A guest's move off its site may be false too. Orbitals are Kohn–Sham ones at the supercell's one k-point, which misses the band edges, and count from that functional's own valence-band top with no correction for the cell's charge, so they aren't transition levels. The nearest atoms needn't all be bonded.", "host_band_edges_on_r²SCAN's_structure_with_the_mean_potentials_aligned": {"r²SCAN": {"valence_band_top_eV": 0.0, "conduction_band_bottom_eV": 6.2}, "HSE06": {"valence_band_top_eV": -0.86, "conduction_band_bottom_eV": 6.32}}, "host_static_permittivity_in_r²SCAN_principal_values": [8.0, 8.0, 8.0], "r²SCAN": {"moments_and_shares": "within VASP's atomic spheres", "nearest_atoms_of_the_replaced_atom_Å": {"O": [1.94, 1.94, 1.94, 1.94]}, "by_charge": {"+1": {"nearest_atoms_Å": {"O": [1.97, 1.97, 1.97, 1.97]}, "guest_off_its_site_Å": 0.0, "largest_move_of_a_host_atom_Å": 0.04, "the_cell's_moment_μB": 0, "highest_filled_orbital": {"eV": -0.07, "percent_on_the_guest": 0}, "lowest_empty_orbital": {"eV": 6.01, "percent_on_the_guest": 92}}, "0": {"is_settled": false, "nearest_atoms_Å": {"O": [2.05, 2.05, 2.06, 2.06]}, "guest_off_its_site_Å": 0.02, "largest_move_of_a_host_atom_Å": 0.12, "percent_of_the_trapped_carrier_on_the_guest": 93}}}, "HSE06": {"moments_and_shares": "Hirshfeld's and Voronoi's, in our DFT code", "nearest_atoms_of_the_replaced_atom_Å": {"O": [1.94, 1.94, 1.94, 1.94]}, "by_charge": {"+1": {"nearest_atoms_Å": {"O": [1.95, 1.95, 1.95, 1.95]}, "guest_off_its_site_Å": 0.0, "largest_move_of_a_host_atom_Å": 0.04, "the_cell's_moment_μB": 0, "highest_filled_orbital": {"eV": -0.07, "percent_on_the_guest": 0}, "lowest_empty_orbital": {"eV": 7.6, "percent_on_the_guest": 75}}, "0": {"nearest_atoms_Å": {"O": [2.05, 2.05, 2.05, 2.05]}, "guest_off_its_site_Å": 0.01, "largest_move_of_a_host_atom_Å": 0.12, "the_cell's_moment_μB": 1, "moment_on_the_guest_μB": 0.78, "highest_filled_orbital": {"eV": 6.78, "percent_on_the_guest": 76}, "lowest_empty_orbital": {"eV": 7.96, "percent_on_the_guest": 2}}}}, "DD-RSH-CAM": {"moments_and_shares": "Hirshfeld's and Voronoi's, in our DFT code", "nearest_atoms_of_the_replaced_atom_Å": {"O": [1.95, 1.95, 1.95, 1.95]}, "by_charge": {"+1": {"nearest_atoms_Å": {"O": [1.96, 1.96, 1.96, 1.96]}, "guest_off_its_site_Å": 0.0, "largest_move_of_a_host_atom_Å": 0.04, "the_cell's_moment_μB": 0, "highest_filled_orbital": {"eV": -0.07, "percent_on_the_guest": 0}, "lowest_empty_orbital": {"eV": 10.01, "percent_on_the_guest": 2}}, "0": {"nearest_atoms_Å": {"O": [2.06, 2.06, 2.07, 2.07]}, "guest_off_its_site_Å": 0.01, "largest_move_of_a_host_atom_Å": 0.12, "the_cell's_moment_μB": 1, "moment_on_the_guest_μB": 0.8, "highest_filled_orbital": {"eV": 6.82, "percent_on_the_guest": 78}, "lowest_empty_orbital": {"eV": 10.08, "percent_on_the_guest": 2}}}}}, "structure": {"host": {"relaxed_in": "r²SCAN", "relaxed_by": "our DFT code", "origin_choice": 2, "cell": {"a": 8.085}, "sites": [["Mg", "8a", 0.125, 0.125, 0.125], ["Al", "16d", 0.5, 0.5, 0.5], ["O", "32e", 0.2636, 0.2636, 0.2636]], "starting_structure": "a measured one from the Crystallography Open Database"}, "defect_in_r²SCAN": {"supercell_vectors_Å": [[-8.085, -4.042, 4.042], [-4.042, 4.042, 8.085], [-4.042, 8.085, -4.042]], "the_16_nearest_atoms_from_the_guest_by_charge_Å": {"+1": [["O", 1.14, 1.14, 1.14], ["O", 1.14, -1.14, -1.13], ["O", -1.14, -1.14, 1.14], ["O", -1.14, 1.14, -1.14], ["O", -3.13, -0.9, -0.9], ["O", -0.89, -0.9, -3.13], ["O", -3.13, 0.9, 0.9], ["O", 0.9, 0.9, -3.13], ["O", -0.89, 3.13, 0.9], ["O", 0.9, 3.13, -0.9], ["O", -0.89, -3.14, -0.89], ["O", 0.9, -3.13, 0.9], ["O", 0.9, -0.89, 3.14], ["O", 3.14, -0.89, 0.9], ["O", -0.9, 0.9, 3.14], ["O", 3.14, 0.9, -0.9]], "0, not settled": [["O", 1.2, 1.15, 1.2], ["O", -1.2, 1.16, -1.2], ["O", 1.2, -1.18, -1.19], ["O", -1.19, -1.18, 1.19], ["Al", 1.03, 3.02, 1.03], ["Al", -1.02, 3.03, -1.02], ["O", 0.9, 3.11, -0.9], ["O", -0.9, 3.11, 0.9], ["Al", -1.02, -3.05, 1.02], ["Al", 1.03, -3.04, -1.02], ["O", -0.89, 0.88, 3.13], ["O", 3.13, 0.88, -0.89], ["O", -0.9, -3.13, -0.9], ["O", 0.9, -3.13, 0.9], ["O", -3.14, 0.89, 0.9], ["Al", 1.04, 1.01, 3.06]]}}}, "notes": {"on all the methods": ["Charges from +1 to −1 were calculated, in a supercell of 84 atoms whose images lie 9.9 Å apart. There, at one mean-value k-point, away from Γ, VASP relaxed 14 defect structures with PBEsol, and then, with r²SCAN, the best at each charge that the defect held. A relaxation stops, often at its first step in the second functional, once it is predicted to gain under 4 meV more in the first or 8 meV in the second (16 after its first step), and that gain is counted. One that runs out of steps may have up to 50 meV left. The size correction (after Kumagai and Oba) uses a static permittivity of 8.0. Of the structures in PBEsol, 4 began from random distortions, at a charge of +1. Where PBEsol left other forms near the best there, the lowest few were relaxed in r²SCAN too. That stage found no clearly lower state that is counted.", "Only the nearest neighbours are listed, so longer bonds may be left out.", "Every value leaves out spin–orbit coupling, which in r²SCAN hardly changes the host's gap.", "The host was relaxed with its symmetry kept. On a coarser k-mesh that both codes took, VASP's gap with the supercell's PAW files differs from our DFT code's in HSE06 by −0.018 eV (−0.3%), and in DD-RSH-CAM by −0.079 eV (−0.9%). The conduction-band bottom is set by our DFT code's gap, so depths below it from VASP's cells would change by as much against VASP's own.", "DD-RSH-CAM's share of exact exchange comes from the electronic permittivity in r²SCAN, and wasn't made self-consistent. Fitted to the screening in the random-phase approximation on r²SCAN's bands, its inverse range is 1.50 Å⁻¹.", "The search can still miss a lower structure. In 91 settled defects of a random sample, twelve further random starting structures at each charge that they held lowered the least energy at some Fermi level by over 0.1 eV in 11, in r²SCAN's first supercell. The median of those falls was 0.4 eV (17% of the gap), and the largest 1.9 eV. Counting unstable charges too, 27 of 424 states fell by over 0.1 eV. This record's values include no such further random structures.", "To scale any error here, 0.1 eV is 1.4% of this crystal's gap in HSE06. The tests and other runs of ours that the methods' notes cite mostly used earlier builds of the programs."], "on r²SCAN": ["Aligned by the mean electrostatic potential, HSE06's valence-band top lies 0.86 eV below r²SCAN's, and its conduction-band bottom 0.11 eV above r²SCAN's, whose gap is 6.20 eV with the supercell's settings. Unless it is said below, a deep level stays put while those edges move, so its depth changes by that edge's shift.", "With r²SCAN, VASP also relaxed the states that are stable or nearly so in a larger supercell, of 182 atoms whose images lie 12.8 Å apart, and corrected them likewise. That changed their energies by +0.02 eV at +1 and −0.02 eV at 0 with the electron trapped. The results include those changes, while the structures and the relaxation that follows a capture are the first cell's. Any other charge takes the change of the nearest one that was repeated without a trapped carrier. Counting from the valence-band top, the first cell alone gave (+1/0) at 5.36 eV. Not all of that is settled.", "It isn't known whether the defect can turn negative.", "At a charge of +1, it has 4 O at 1.97 Å, where Mg had 4 O at 1.94 Å. At a charge of 0 the defect has the localised electron. 93% of its orbital is on one Sc. The Sc's 4 bonds to O, of 1.97 Å, lengthen by 0.09 Å.", "The following capture's numbers are only for information, and aren't settled, since the energy of one of its two charges isn't. At a charge of 0 the defect can capture a hole from the valence-band top, which frees 5.32 eV. The atoms then move, by 1.1 amu^½ Å in mass-weighted distance, and give 1.18 eV to phonons, so the emission peaks at 4.14 eV. Of that relaxation, 0.46 eV is the correction for the cell's size, mostly for the ions' polarisation beyond it. The motion and its forces are only those within the cell. By the forces that set off that motion, the phonons' mean energy is 88 meV, and so the Huang–Rhys factor is 13. That makes the band 0.76 eV wide at half its height in the cold, and 0.78 eV at 300 K. The two states' parabolas cross 3.7 eV up, which is the classical barrier to capture without light. Any error in HSE06's gap passes into these energies.", "Where Sc has a partly filled d or f shell, its levels are less sure, since r²SCAN misplaces such a shell. At a charge of −1 the extra electrons spread widely from each of the search's usual starting structures that settled in PBEsol, whose conduction band lies too low. So three distorted starting structures were relaxed again at a k-point where that band lies 0.95 eV higher. None gave a settled structure with those electrons localised in the gap. A DX centre isn't ruled out.", "At a charge of 0 the electron settles deeply on Sc, whose empty levels r²SCAN may put far too low, so that charge's energy and levels aren't settled.", "These numbers aren't settled, and are only for information. With the Fermi level at the valence-band top, the formation energy came out at 1.14 eV at a charge of 0. A localised carrier's energy is from an orbital of the distorted cell without it, and moves with its band edge from r²SCAN to HSE06. Counted from the valence-band top, the runs put the level (+1/0) at 5.32 eV.", "O₂ is taken as no richer than at 1000 K and 1 bar, and all else is at 0 K. With the Fermi level less than 4.18 eV above the valence-band top its energy is below zero, so it would form until it had pushed the Fermi level back.", "HSE06 often makes so wide a gap too narrow, by a few tenths of an eV or, in the widest, by over 2 eV, so levels may lie further from one edge or both than is given, and one just inside the true gap may be missed. The edges' error also passes into the formation energies of charged states, and of those with a shallow or localised carrier.", "The chemical potentials rest on energies at 0 K in r²SCAN, by our DFT code, of the elements, the host and any competing phases, each relaxed within its symmetry and searched for lower magnetic states in small cells. Those phases were picked from lists of known and predicted crystals by earlier calculations and learned potentials' estimates, so one may have been missed. Unmeasured cells that seem to be only the host with a little of the guest weren't counted.", "The potentials depend on a compound of which our lists have no measured structure. If it isn't really so stable, the defect would usually cost less."], "on HSE06": ["Our DFT code then relaxed the perfect cell and four of the defect's structures in HSE06, on the same lattice. The perfect cell's atoms hardly moved. The valence-band top and the gap of 7.18 eV are HSE06's by our DFT code for the crystal's own cell, whose atoms were relaxed likewise, but on a k-mesh and with its symmetry kept. That hardly changed the gap.", "At each structure's end our DFT code searched for a lower electronic state, with the net spin free. The atoms were held in that search, so it can miss a state that is lower only once they have moved. For the states that count it found none more than 0.03 eV lower.", "With r²SCAN, VASP also relaxed the states that are stable or nearly so in a larger supercell, of 182 atoms whose images lie 12.8 Å apart, and corrected them likewise. That changed their energies by +0.02 eV at +1 and −0.02 eV at 0. HSE06 wasn't run in that cell, and its energies at those charges are given the same changes. Any other charge takes the change of the nearest one that was repeated without a trapped carrier. Where its own electron is spread and not trapped, that state takes the change of the one without it.", "As the Fermi level rises through the gap, the defect's charge goes from +1 to 0. (+1/0) lies 6.81 eV above the valence-band top and 0.37 eV below the conduction-band bottom. No negative state was found to be stable in the gap (but no starting structure put a second electron into the first one's distortion).", "Counting from the valence-band top, the study from r²SCAN's energies, in the same gap, has (+1/0) at 5.32 eV. That study's energy at a charge of 0 isn't plain r²SCAN's, whose self-interaction tends to spread a carrier. The trapped electron's energy is taken from its orbital, as calculated in the same structure without that carrier. Not all of that study's levels are settled.", "At a charge of +1, it has 4 O at 1.95 Å, where Mg had 4 O at 1.94 Å. At a charge of 0, with one unpaired electron and 78% of the atoms' spin on one Sc, it has 4 O at 2.05 Å, where Mg had 4 O at 1.94 Å.", "The defect's own relaxation in HSE06 gained 0.01 eV at +1 and 0.01 eV at 0. With self-interaction taken out, the study in r²SCAN traps an electron 1.86 eV from the conduction-band bottom, at a charge of 0. Methods can differ by half an eV or more on such a carrier, even on one structure.", "At a charge of 0 the defect can capture a hole from the valence-band top, which frees 6.81 eV. The atoms then move, by 1.2 amu^½ Å in mass-weighted distance, and give 1.26 eV to phonons, so the emission peaks at 5.56 eV. Of that relaxation, 0.48 eV is the correction for the cell's size, mostly for the ions' polarisation beyond it. The motion and its forces are only those within the cell. By the forces that set off that motion, the phonons' mean energy is 89 meV, and so the Huang–Rhys factor is 14. That makes the band 0.79 eV wide at half its height in the cold, and 0.81 eV at 300 K. The two states' parabolas cross 6.1 eV up, which is the classical barrier to capture without light. Any error in HSE06's gap passes into these energies. Stiff modes rule the phonons' mean energy, so the Huang–Rhys factor is a lower bound. This hybrid's light, as it's calculated here, wasn't checked against measurement.", "Where Sc has a partly filled d or f shell, its levels are less sure, since its starting structures and spins come from semilocal functionals, and a hybrid too can misplace such a shell. At a charge of −1 the extra electrons spread widely from each of the search's usual starting structures that settled in PBEsol, whose conduction band lies too low. So three distorted starting structures were relaxed again at a k-point where that band lies 0.95 eV higher. None gave a settled structure with those electrons localised in the gap. A DX centre isn't ruled out.", "These further numbers aren't settled. A state at a charge of −1 isn't counted, since a carrier is held only weakly or loosely, and a distortion that wasn't calculated might trap it. If it is counted, then by HSE06's own states, at +1, 0 and −1, the uncounted state at a charge of −1 misses being stable by 0.79 eV. The energy of so spread an electron depends on the cell. At its one k-point, the perfect crystal's lowest empty level lies 0.78 eV above the conduction-band bottom, and the electron gains up to 0.17 eV by exchange with itself.", "HSE06 often makes so wide a gap too narrow, by a few tenths of an eV or, in the widest, by over 2 eV, so levels may lie further from one edge or both than is given, and one just inside the true gap may be missed."], "on DD-RSH-CAM": ["Our DFT code then relaxed the perfect cell and four of the defect's structures in DD-RSH-CAM, on the same lattice. The perfect cell's atoms moved by up to 0.01 Å, which gained 0.05 eV, and the defect's structures were given the same moves beforehand. The valence-band top and the gap of 9.24 eV are DD-RSH-CAM's by our DFT code for the crystal's own cell, whose atoms were relaxed likewise, but on a k-mesh and with its symmetry kept. That narrowed the gap by 0.02 eV. DD-RSH-CAM's share of exact exchange falls from 100% at short range to 34% at long range, which is the inverse of the crystal's electronic permittivity, and is half way between at 0.3 Å.", "At each structure's end our DFT code searched for a lower electronic state, with the net spin free. The atoms were held in that search, so it can miss a state that is lower only once they have moved. For the states that count it found none more than 0.03 eV lower.", "With r²SCAN, VASP also relaxed the states that are stable or nearly so in a larger supercell, of 182 atoms whose images lie 12.8 Å apart, and corrected them likewise. That changed their energies by +0.02 eV at +1 and −0.02 eV at 0. DD-RSH-CAM wasn't run in that cell, and its energies at those charges are given the same changes. Any other charge takes the change of the nearest one that was repeated without a trapped carrier. Where its own electron is spread and not trapped, that state takes the change of the one without it.", "As the Fermi level rises through the gap, the defect's charge goes from +1 to 0. (+1/0) lies 8.19 eV above the valence-band top and 1.04 eV below the conduction-band bottom. No negative state was found to be stable in the gap (but no starting structure put a second electron into the first one's distortion).", "Counting from the valence-band top, the study from r²SCAN's energies, in HSE06's gap of 7.2 eV, has (+1/0) at 5.32 eV. That puts (+1/0) 1.86 eV below HSE06's conduction-band bottom. That study's energy at a charge of 0 isn't plain r²SCAN's, whose self-interaction tends to spread a carrier. The trapped electron's energy is taken from its orbital, as calculated in the same structure without that carrier. Not all of that study's levels are settled.", "At a charge of +1, it has 4 O at 1.96 Å, where Mg had 4 O at 1.95 Å. At a charge of 0, with one unpaired electron and 80% of the atoms' spin on one Sc, it has 4 O at 2.07 Å, where Mg had 4 O at 1.95 Å.", "In DD-RSH-CAM some of the charge is in a band at a charge of −1, so that state is left out.", "The defect's own relaxation in DD-RSH-CAM gained 0.02 eV at +1 and 0.04 eV at 0. With self-interaction taken out, the study in r²SCAN traps an electron 1.86 eV from the conduction-band bottom, at a charge of 0. Methods can differ by half an eV or more on such a carrier, even on one structure.", "At a charge of 0 the defect can capture a hole from the valence-band top, which frees 8.19 eV. The atoms then move, by 1.2 amu^½ Å in mass-weighted distance, and give 1.38 eV to phonons, so the emission peaks at 6.82 eV. Of that relaxation, 0.49 eV is the correction for the cell's size, mostly for the ions' polarisation beyond it. The motion and its forces are only those within the cell. By the forces that set off that motion, the phonons' mean energy is 89 meV, and so the Huang–Rhys factor is 15. That makes the band 0.82 eV wide at half its height in the cold, and 0.85 eV at 300 K. The two states' parabolas cross 8.4 eV up, which is the classical barrier to capture without light. Any error in DD-RSH-CAM's gap passes into these energies. Stiff modes rule the phonons' mean energy, so the Huang–Rhys factor is a lower bound. This hybrid's light, as it's calculated here, wasn't checked against measurement.", "Where Sc has a partly filled d or f shell, its levels are less sure, since its starting structures and spins come from semilocal functionals, and a hybrid too can misplace such a shell. At a charge of −1 the extra electrons spread widely from each of the search's usual starting structures that settled in PBEsol, whose conduction band lies too low. So three distorted starting structures were relaxed again at a k-point where that band lies 0.95 eV higher. None gave a settled structure with those electrons localised in the gap. A DX centre isn't ruled out.", "In our tests on oxides of Zn, Cd or main-group metals, DD-RSH-CAM's gap was usually wider than the measured one, in nine of them by 0.7 eV on average. So this gap may be too wide, and levels may lie nearer one edge or both than is given."]}, "run_times": ["HSE06 single point, with a search for lower states, in our DFT code, 2 runs (84 atoms): 163 to 222 s each on 8 vCPUs (AMD EPYC, Intel Xeon).", "HSE06 relaxation, with a search for lower states, in our DFT code, 5 runs (84 atoms): 75 to 1,771 s each on 8 vCPUs (AMD EPYC, Intel Xeon).", "HSE06 band edges of the host in our DFT code (14 atoms): 12 s on 16 vCPUs (AMD EPYC).", "HSE06 relaxation of the host's own cell in our DFT code (14 atoms): 20 s on 8 vCPUs (AMD EPYC).", "HSE06 band edges of the host in our DFT code (14 atoms): 80 s on 8 vCPUs (Intel Xeon).", "DD-RSH-CAM single point, with a search for lower states, in our DFT code, 2 runs (84 atoms): 163 to 335 s each on 8 vCPUs (AMD EPYC).", "DD-RSH-CAM relaxation, with a search for lower states, in our DFT code, 5 runs (84 atoms): 305 to 5,209 s each on 8 vCPUs (AMD EPYC, Intel Xeon).", "DD-RSH-CAM band edges of the host in our DFT code (14 atoms): 18 s on 16 vCPUs (AMD EPYC).", "DD-RSH-CAM relaxation of the host's own cell in our DFT code (14 atoms): 108 s on 8 vCPUs (Intel Xeon).", "DD-RSH-CAM band edges of the host in our DFT code (14 atoms): 52 s on 8 vCPUs (AMD EPYC).", "HSE06 single point of a reference in our DFT code, 2 runs (2 atoms): 24 to 34 s each on 8 vCPUs (AMD EPYC).", "r²SCAN single point, with a search for lower states, in our DFT code, 3 runs (84 atoms): 33 to 42 s each on 8 vCPUs (AMD EPYC).", "r²SCAN single point of a reference in our DFT code, 2 runs (2 atoms): 4 to 11 s each on 8 vCPUs (AMD EPYC)."]}